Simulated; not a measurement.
{"formula": "NaC2O2", "space_group": "P2_1/c", "property": "effective masses", "method": {"name": "r²SCAN without spin–orbit coupling or phonons, as the bare bands' conductivity masses, averaged over each edge's carriers at 300 K", "program": "The DFT code and BoltzTraP2 26.3.1"}, "notes": ["A carrier's mass is the harmonic mean over directions.", "The distance to the next band is the least at one k-point, among the states within 0.1 eV of the edge.", "Values are capped at 50 mₑ. A heavier mass is only rough, and the interpolation's noise can make it far too light.", "The remaining notes are on the crystal's structure and ground state.", "The gap in r²SCAN is typically 20 to 30% too narrow, by our tests."], "caution": "Some of these results are doubtful; see the notes after them.", "structure": {"cell": {"a": 3.476, "b": 6.79, "c": 10.266, "beta": 91.38}, "sites": [["Na", "4e", 0.2098, 0.0614, 0.3492], ["C", "4e", 0.3884, 0.6418, 0.4999], ["C", "4e", 0.4009, 0.0193, 0.9047], ["O", "4e", 0.2595, 0.6865, 0.0048], ["O", "4e", 0.2846, 0.0507, 0.79]], "relaxed_in": "r²SCAN", "starting_structure": "a calculated one from the Materials Project"}, "values": {"electron_mass_mₑ": 3.3, "electron_masses_by_direction_mₑ": {"along a": 1.5, "along b": 4.7, "along c": "over 50"}, "electron_density_of_states_mass_mₑ": 5.1, "effective_density_of_conduction_states_at_300_K_per_cm3": 2.9e+20, "conduction_bottom_at": "Γ", "distance_to_the_next_conduction_band_eV": 0.0, "hole_mass_mₑ": 2.9, "hole_masses_by_direction_mₑ": {"at 9° from the normal to the ab plane": 1.8, "along b": 2.3, "at 9° from a": 24}, "hole_density_of_states_mass_mₑ": 4.0, "effective_density_of_valence_states_at_300_K_per_cm3": 2e+20, "valence_top_at": "Γ", "distance_to_the_next_valence_band_eV": 0.21}, "ground_state": {"method": "r²SCAN", "program": "dft", "energy_above_hull_meV_per_atom": 265, "magnetic_order": "none"}, "notes_on_the_results": {"notes": ["Electrons, whose edge lies at Γ: 1.49 mₑ along a, 4.71 along b and 71 along c, with a harmonic mean of 3.34. Their density-of-states mass, with all bands and valleys, is 5.13 mₑ. At the edge's own wavevector, the next band lies 0.03 eV higher. Among the states within 0.1 eV of the edge, that vertical distance falls to zero."], "on_the_method": {"known_error": "We have no test on bands as narrow as its electrons', whose masses depend strongly on the functional, and whose real carriers often hop as small polarons, while in our tests the holes' masses of nine semiconductors were 13% off HSE06's."}}, "run_times": {"this_property": ["r²SCAN single point with band energies, 5 runs (20 atoms, 40 k-points): from 8 s (bands at 70 k-points) to 14 s (bands at 320 k-points) on 16 vCPUs (AMD EPYC), summing to 62 s.", "r²SCAN single point with band energies (20 atoms, 40 k-points, bands at 12 k-points): 10 s on 4 vCPUs (AMD EPYC).", "BoltzTraP2, band interpolation and Boltzmann transport (20 atoms, 7 bands, 598 irreducible k-points): 26 s on 4 vCPUs (AMD EPYC).", "Together these used 19 vCPU-minutes."]}}